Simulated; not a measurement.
{"formula": "K2AgCeCl8", "space_group": "P-1", "property": "electric field gradients and quadrupole couplings", "method": {"name": "r²SCAN+rVV10", "program": "dft", "known_error": "In our tests on 74 crystals, none a known magnet or with a U, 83 quadrupole couplings lay typically 10% from the measured ones, but small ones can be far off, and in four salts with nearly degenerate d orbitals Fe's Mössbauer splittings were mostly 1.6 to 3 times too large."}, "notes": ["The gradients are for atoms at rest. Vzz is the tensor's principal value of largest size. A coupling is the size of eQVzz/h, for the isotope's tabulated quadrupole moment Q (Stone, IAEA, INDC(NDS)-0833, 2021). A site's number counts its element's sites in the structure's order.", "Spin–orbit coupling is left out, which can move the gradients at and beside Ce. In our tests it moved some heavy elements' by next to nothing, and Bi's in Bi₂Se₃ by over half.", "The gradients are those of the magnetic state, whose order, uneven filling of the orbitals or slight distortion can give a site a gradient or an asymmetry that the structure's symmetry forbids. Where it makes a site's atoms differ, the largest is given. An NQR line leaves out the hyperfine field of that order, which would split it.", "The remaining notes are on the crystal's structure and ground state.", "Without a U, the gap in r²SCAN+rVV10 of a compound with moments on an open d shell can be several times too narrow.", "r²SCAN+rVV10 can choose the wrong magnetic order, or give one to a crystal that really has none."], "caution": "Some of these results are doubtful; see the notes after them.", "values": {"sites": {"K": {"Vzz_1e21_V_per_m2": 0.94, "asymmetry": 0.28, "isotope": "39K", "quadrupole_coupling_size_MHz": 1.36, "highest_NQR_line_MHz": 0.691}, "Ag": {"Vzz_1e21_V_per_m2": 4.37, "asymmetry": 0.52}, "Ce": {"Vzz_1e21_V_per_m2": null}, "Cl1": {"Vzz_1e21_V_per_m2": 9.26, "asymmetry": 0.86, "Vzz_axis": "towards a neighbouring Ag", "isotope": "35Cl", "quadrupole_coupling_size_MHz": 18.3, "highest_NQR_line_MHz": 10.2}, "Cl2": {"Vzz_1e21_V_per_m2": 3.75, "asymmetry": 0.41, "Vzz_axis": "towards a neighbouring Ce", "isotope": "35Cl", "quadrupole_coupling_size_MHz": 7.4, "highest_NQR_line_MHz": 3.8}, "Cl3": {"Vzz_1e21_V_per_m2": 18.8, "asymmetry": 0.13, "Vzz_axis": "towards a neighbouring Ag", "isotope": "35Cl", "quadrupole_coupling_size_MHz": 37.1, "highest_NQR_line_MHz": 18.6}, "Cl4": {"Vzz_1e21_V_per_m2": -3.33, "asymmetry": 0.52, "Vzz_axis": "at 89° to its shortest bond (to Ce)", "isotope": "35Cl", "quadrupole_coupling_size_MHz": 6.58, "highest_NQR_line_MHz": 3.43}}}, "structure": {"cell": {"a": 6.76, "b": 7.275, "c": 7.981, "alpha": 77.32, "beta": 76.94, "gamma": 71.9}, "sites": [["K", "2i", 0.4224, 0.3591, 0.2802], ["Ag", "1a", 0, 0, 0], ["Ce", "1b", 0, 0, 0.5], ["Cl", "2i", 0.2466, 0.037, 0.1846], ["Cl", "2i", 0.1914, 0.6286, 0.5592], ["Cl", "2i", 0.1869, 0.6612, 0.0128], ["Cl", "2i", 0.2659, 0.0857, 0.642]], "relaxed_in": "r²SCAN+rVV10", "starting_structure": "a calculated one from the Alexandria database"}, "ground_state": {"method": "r²SCAN+rVV10", "program": "dft", "energy_above_hull_meV_per_atom": 61, "magnetic_order": "antiferromagnetic", "kind_of_order_is_decided_in_this_method": false}, "notes_on_the_results": {"notes": ["In 10²¹ V/m², Vzz comes out as +6.73 (asymmetry 0.57) at Ce. That isn't given as a value, since the f shell may be partly filled, and this calculation can't be relied on for which of its orbitals are filled.", "By Löwdin's projections, Cl1's p orbital along the axis of Vzz holds 1.73 electrons, and the two across it 1.84 each on average; Cl2's p orbital along the axis of Vzz holds 1.74 electrons, and the two across it 1.85 each on average; Cl3's p orbital along the axis of Vzz holds 1.67 electrons, and the two across it 1.97 each on average. These counts move charge from anions to cations, so they compare only between sites with like neighbours, and to about 0.03 electron. In our tests such counts followed large changes of a gradient, but not always those of about 10%.", "Where the asymmetry is near 1, Vzz's sign and axis say little.", "The remaining notes are on the crystal's structure and ground state.", "The crystal's relaxation moved far from the starting structure.", "The magnetic order is undecided, since the lowest states are too close to rank with confidence.", "The gap depends on the order: in r²SCAN+rVV10 and on the same k-points, another state, with a net moment of 1.0 μB per formula unit, has a gap that is 0.09 eV narrower."]}, "run_times": {"this_property": ["r²SCAN+rVV10 single point with electric field gradients (24 atoms, 60 k-points, spin-polarised): 76 s on 16 vCPUs (Intel Xeon).", "r²SCAN+rVV10 single point (24 atoms, 60 k-points, spin-polarised): 39 s on 16 vCPUs (AMD EPYC).", "Together these used 31 vCPU-minutes."]}}